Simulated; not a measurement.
{"formula": "Cs4KReO6", "space_group": "C2/m", "property": "spin–orbit splittings at the band edges", "method": {"name": "r²SCAN with spin–orbit coupling", "program": "dft", "known_error": "In our tests on 11 semiconductors with no atom heavier than tellurium, r²SCAN's split-off energies were typically 5% under the measured ones (in Carrier and Wei, arXiv:cond-mat/0403409), while its gaps are usually too narrow, and its spin splittings have had only one test against measurement (Sakano et al., arXiv:1205.3005)."}, "notes": ["The bands, and so the gap, were made self-consistent with spin–orbit coupling, with no atom moved.", "The crystal has an inversion, which with time reversal keeps every level twofold, so no band's spins are split.", "Coordinates of k are in the reciprocal axes of the conventional cell.", "The remaining notes are on the crystal's structure and ground state.", "The gap in r²SCAN is typically 20 to 30% too narrow, by our tests."], "structure": {"cell": {"a": 6.894, "b": 12.022, "c": 6.651, "beta": 114.14}, "sites": [["Cs", "4g", 0, 0.3332, 0], ["Cs", "4h", 0, 0.1665, 0.5], ["K", "2a", 0, 0, 0], ["Re", "2d", 0, 0.5, 0.5], ["O", "4i", 0.3393, 0, 0.6732], ["O", "8j", 0.1819, 0.3891, 0.6866]], "relaxed_in": "r²SCAN", "starting_structure": "a calculated one from the Open Quantum Materials Database"}, "values": {"r²SCAN_gap_without_the_coupling_eV": 2.63, "r²SCAN_gap_with_the_coupling_eV": 2.58, "valence_top_at": "near k = (0.11, 0, 0.31)", "conduction_bottom_at": "zone-boundary point k = (0, 1, 0)", "valence_spin_splitting_meV": 0, "valence_spin_splitting_coefficient_α_eV_Å": 0, "conduction_spin_splitting_meV": 0, "conduction_spin_splitting_coefficient_α_eV_Å": 0}, "ground_state": {"method": "r²SCAN", "program": "dft", "energy_above_hull_meV_per_atom": 14, "magnetic_order": "none"}, "notes_on_the_results": {"notes": ["Without the coupling, neither edge is a threefold level that lies clear of the other bands, so no split-off energy is given."]}, "run_times": {"this_property": ["r²SCAN+SOC single point with band energies (12 atoms, 36 k-points, with a search for the band edges over many further k-points): 17 s on 16 vCPUs (Intel Xeon)."]}}